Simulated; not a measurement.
{"material": "amorphous La₅₉Al₃₁Hf₁₀ oxide", "family": "amorphous high-κ oxides", "design": {"base": "La", "second": "Hf", "second_percent": 10, "third": "Al", "third_percent": 31, "fourth": null, "fourth_percent": 0, "nitrogen": 0}, "nominal_atomic_percent": {"Al": 12.16, "Hf": 3.92, "La": 23.14, "O": 60.78}, "method": "One cell of this glass, which learned potentials quenched from the melt and DFT then relaxed. One cell's values scatter about the glass's. Springs kept the hot anions from pairing. So fast a quench leaves more disorder than a real glass has, and the composition may really crystallise or unmix. VASP then calculated the cells in r²SCAN+rVV10 at one k-point, without spin. A learned potential proposes how the ions follow a strain or a field, and directions in which it slides are pinned. That can leave one cell's modulus a fifth too high. The moduli are Voigt's averages, an upper bound. Neighbours are counted within 1.32 times the cation's usual distance to its three nearest anions, and their means are over the cations. The mean bond length averages each kind of bond's median. The formation energy is from the elements' crystals and molecules, with no correction. The electrons' responses are plain r²SCAN's. The spectrum is of independent electrons on a finer mesh, with the empty bands raised by HSE06's shift. Tauc's line is fitted where α is 30,000 to 200,000 per cm, and no gap is given where it ends well below the cells' lowest transitions. The index is at 633 nm, from ε∞ in a finite field, with that spectrum's dispersion.", "check_against_measurements": {"summary": "Against measurements on dense films and bulk glasses of oxides and oxynitrides, this method's mean error, and its root-mean-square error in a change, were: density 1% low and 5% (45 cases); Young's modulus 18% low and 21% (29 cases); index 1% high and 3% (34 cases); dielectric constant κ 3% low and 37% (76 cases); Tauc gap 13% low and 23% (31 cases, and 1 with no value). Over amorphous materials of all sorts, they were 1% high and 2% for 50 bond lengths, and 1% high and 13% for 53 coordination numbers. No formation energy or thermal conductivity was compared.", "properties": {"density": {"bar": "met", "least_change_taken_as_resolved": "12%"}, "Young's modulus": {"bar": "missed, with an error in a change of 21% (23% among films), against a bar of 11% and 64% for predicting no change", "least_change_taken_as_resolved": "26%"}, "refractive index": {"bar": "missed, with an error in a change of 4.1% among films, against a bar of 3.5% and 19% for predicting no change", "least_change_taken_as_resolved": "7%"}, "dielectric constant κ": {"bar": "missed, with an error in a change of 37% (45% among films), against a bar of 15% and 90% for predicting no change", "least_change_taken_as_resolved": "57%"}, "Tauc gap": {"bar": "missed, with an error in a change of 23%, against a bar of 9% and 39% for predicting no change", "least_change_taken_as_resolved": "26%"}, "mean bond length": {"bar": "missed, with an error in a change of 2.7% among films, against a bar of 2% and 22% for predicting no change", "least_change_taken_as_resolved": "4%"}, "mean coordination number": {"bar": "missed, with an error in a change of 13% (15% among films), against a bar of 10% and 69% for predicting no change", "least_change_taken_as_resolved": "17%"}}}, "known_limit": "In the comparison with measurements, five of nine films with much La or Zr had a calculated κ of 1.6 to 1.8 times the measured one, though two of LaLuO₃ had a third too little. So a rise in κ that comes from adding either may not be real.", "atoms_in_the_cell": {"Al": 12, "Hf": 4, "La": 24, "O": 62}, "density_g_per_cm3": 5.749, "youngs_modulus_gpa": 92.407, "mean_coordination": 5.9, "mean_bond_length_angstrom": 2.318, "formation_energy_ev_per_atom": -3.6, "static_dielectric_constant": 19.129, "refractive_index": 1.953, "tauc_gap_ev": 5.453, "bulk_modulus_gpa": 87.122, "shear_modulus_gpa": 34.918, "electronic_dielectric_constant": 3.715, "hse06_gap_between_levels_at_gamma_ev": 5.089, "failures": [], "structure_from_the_learned_potential": {"cubic_cell_side_angstrom": 11.608, "positions_angstrom": {"Al": [[0.476, 0.61, 1.651], [7.617, 11.504, 10.658], [7.993, 2.801, 2.823], [4.064, 2.472, 8.015], [9.617, 1.888, 0.058], [8.232, 8.317, 9.309], [1.842, 2.92, 3.138], [4.62, 8.206, 1.018], [6.974, 3.962, 8.291], [4.942, 2.269, 2.804], [10.511, 7.457, 1.133], [2.151, 9.284, 5.742]], "Hf": [[3.227, 1.143, 5.582], [7.542, 6.675, 6.603], [9.675, 1.666, 8.173], [1.227, 6.321, 4.281]], "La": [[6.183, 2.746, 11.211], [1.694, 6.896, 10.302], [0.061, 0.234, 5.383], [7.605, 8.644, 0.871], [7.117, 5.808, 3.166], [1.214, 2.783, 10.777], [3.879, 11.303, 0.123], [5.583, 10.423, 8.435], [8.802, 10.125, 6.988], [8.873, 11.394, 2.797], [1.947, 8.966, 2.363], [1.21, 3.493, 7.215], [9.795, 5.182, 9.772], [9.624, 4.163, 5.549], [3.499, 5.317, 1.597], [6.67, 1.431, 6.035], [11.06, 4.672, 1.701], [11.249, 7.321, 7.184], [10.613, 10.211, 10.524], [5.505, 9.286, 4.404], [4.043, 6.348, 6.664], [9.943, 8.275, 3.961], [5.711, 6.338, 10.067], [1.792, 11.004, 8.707]], "O": [[10.902, 0.701, 0.305], [2.688, 3.082, 8.935], [7.991, 10.949, 0.654], [1.024, 8.438, 4.603], [0.15, 7.135, 2.378], [0.985, 2.318, 1.73], [7.977, 0.534, 7.659], [4.86, 1.291, 4.296], [3.511, 3.274, 2.828], [9.82, 10.445, 4.964], [8.385, 2.024, 1.308], [6.097, 7.196, 5.19], [9.853, 8.513, 8.7], [6.481, 10.625, 5.993], [3.035, 7.562, 0.617], [3.718, 8.565, 6.037], [0.325, 5.764, 8.692], [2.942, 6.816, 3.414], [8.745, 1.26, 10.247], [4.975, 1.48, 1.246], [10.843, 6.208, 4.969], [8.078, 1.62, 4.113], [9.1, 4.121, 3.114], [1.013, 9.447, 7.049], [5.655, 7.018, 1.822], [5.969, 0.349, 10.34], [7.516, 4.334, 9.919], [4.412, 0.789, 7.333], [5.556, 8.613, 11.217], [6.226, 5.477, 7.722], [1.749, 11.04, 1.465], [8.929, 7.996, 5.93], [10.605, 2.127, 6.378], [7.976, 10.018, 9.764], [5.006, 4.664, 11.496], [2.551, 10.864, 5.027], [1.784, 5.806, 6.117], [6.337, 3.45, 2.731], [9.056, 6.85, 2.013], [3.69, 6.62, 8.884], [3.588, 3.104, 6.415], [11.134, 0.248, 3.068], [2.172, 0.747, 10.615], [8.208, 3.12, 7.359], [7.717, 9.256, 3.182], [8.06, 7.146, 10.556], [10.935, 6.414, 11.441], [1.674, 4.863, 0.251], [4.291, 9.552, 2.1], [1.657, 1.963, 4.553], [10.613, 11.498, 8.263], [7.661, 5.132, 5.254], [1.1, 4.501, 3.384], [5.633, 2.884, 8.632], [9.218, 5.787, 7.476], [7.008, 8.163, 8.046], [10.185, 9.147, 1.018], [1.68, 1.091, 7.01], [0.865, 9.144, 10.158], [3.741, 10.249, 9.511], [11.08, 2.935, 8.961], [10.349, 3.469, 11.51]]}}, "structure_relaxed_by_dft": {"cubic_cell_side_angstrom": 11.571, "positions_angstrom": {"Al": [[0.481, 0.61, 1.629], [7.594, 11.466, 10.6], [7.962, 2.796, 2.815], [4.053, 2.468, 7.982], [9.584, 1.882, 0.058], [8.197, 8.276, 9.272], [1.835, 2.918, 3.13], [4.611, 8.188, 1.005], [6.956, 3.94, 8.283], [4.929, 2.27, 2.791], [10.499, 7.45, 1.134], [2.147, 9.262, 5.729]], "Hf": [[3.222, 1.144, 5.552], [7.501, 6.625, 6.584], [9.642, 1.656, 8.148], [1.231, 6.31, 4.258]], "La": [[6.165, 2.712, 11.177], [1.69, 6.873, 10.264], [0.07, 0.226, 5.371], [7.584, 8.622, 0.858], [7.099, 5.797, 3.161], [1.21, 2.793, 10.741], [3.881, 11.243, 0.115], [5.545, 10.342, 8.407], [8.76, 10.078, 6.96], [8.847, 11.363, 2.792], [1.944, 8.967, 2.368], [1.2, 3.497, 7.188], [9.77, 5.162, 9.742], [9.578, 4.133, 5.514], [3.486, 5.302, 1.597], [6.637, 1.426, 6.04], [11.006, 4.674, 1.704], [11.214, 7.297, 7.148], [10.557, 10.169, 10.499], [5.483, 9.249, 4.378], [4.023, 6.315, 6.642], [9.909, 8.254, 3.937], [5.689, 6.307, 10.056], [1.759, 10.985, 8.684]], "O": [[10.882, 0.704, 0.275], [2.684, 3.088, 8.898], [7.995, 10.915, 0.631], [1.02, 8.426, 4.585], [0.18, 7.111, 2.371], [0.978, 2.318, 1.722], [7.951, 0.52, 7.66], [4.851, 1.286, 4.274], [3.503, 3.276, 2.83], [9.786, 10.401, 4.946], [8.358, 2.0, 1.314], [6.063, 7.141, 5.159], [9.816, 8.462, 8.661], [6.457, 10.596, 5.971], [3.031, 7.548, 0.616], [3.712, 8.557, 6.056], [0.329, 5.722, 8.648], [2.978, 6.804, 3.443], [8.709, 1.272, 10.208], [4.947, 1.471, 1.237], [10.813, 6.177, 4.949], [8.05, 1.634, 4.121], [9.076, 4.112, 3.096], [0.989, 9.432, 7.018], [5.658, 6.979, 1.754], [5.944, 0.343, 10.3], [7.488, 4.325, 9.911], [4.39, 0.783, 7.294], [5.54, 8.641, 11.172], [6.189, 5.445, 7.72], [1.756, 11.005, 1.46], [8.871, 7.945, 5.884], [10.573, 2.122, 6.351], [7.954, 9.976, 9.722], [4.968, 4.624, 11.453], [2.533, 10.832, 4.99], [1.773, 5.791, 6.106], [6.315, 3.45, 2.697], [9.047, 6.82, 2.009], [3.687, 6.626, 8.866], [3.595, 3.109, 6.38], [11.104, 0.233, 3.045], [2.176, 0.76, 10.591], [8.197, 3.107, 7.357], [7.662, 9.226, 3.159], [8.042, 7.118, 10.529], [10.905, 6.418, 11.396], [1.671, 4.858, 0.245], [4.303, 9.524, 2.105], [1.646, 1.967, 4.548], [10.594, 11.453, 8.243], [7.585, 5.056, 5.254], [1.101, 4.495, 3.371], [5.63, 2.844, 8.594], [9.17, 5.757, 7.452], [6.967, 8.12, 8.018], [10.17, 9.144, 1.078], [1.68, 1.095, 6.99], [0.842, 9.102, 10.15], [3.704, 10.208, 9.474], [11.038, 2.923, 8.939], [10.299, 3.467, 11.483]]}}, "run_times": ["melt and quench on the learned potential PET-MAD-S 1.6, 6 runs (97 to 102 atoms): 4,684 to 8,498 s each on 4 vCPUs (AMD EPYC, Intel Xeon).", "r²SCAN+rVV10 relaxation in VASP, 6 runs (97 to 102 atoms): 377 to 612 s each on 16 vCPUs (AMD EPYC, Intel Xeon).", "r²SCAN response to a field in VASP, 4 runs (97 to 102 atoms): 1,738 to 3,495 s each on 16 vCPUs (AMD EPYC, Intel Xeon).", "r²SCAN+rVV10 force constants in VASP, 4 runs (97 to 102 atoms): 718 to 1,553 s each on 16 vCPUs (AMD EPYC, Intel Xeon).", "r²SCAN+rVV10 elastic constants in VASP, 6 runs (97 to 102 atoms): 1,511 to 2,624 s each on 16 vCPUs (AMD EPYC, Intel Xeon).", "HSE06 levels in VASP, 4 runs (97 to 102 atoms): 308 to 619 s each on 16 vCPUs (AMD EPYC, Intel Xeon).", "r²SCAN optical spectrum in VASP, 4 runs (97 to 102 atoms): 897 to 1,703 s each on 16 vCPUs (AMD EPYC, Intel Xeon).", "r²SCAN response to a field in VASP (again, by damped steps, as the Born charges had missed their sum rule) (102 atoms): 2,499 s on 16 vCPUs (Intel Xeon)."]}